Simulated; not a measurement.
{"formula": "SnSb4Te7", "space_group": "P2_1/m", "property": "electric field gradients and quadrupole couplings", "method": {"name": "r²SCAN+rVV10", "program": "dft", "known_error": "In our tests on 74 crystals, 83 quadrupole couplings of various elements lay typically 10% from the measured ones, and within 25% four times in five, though small ones can be far off."}, "notes": ["The gradients are for atoms at rest. Vzz is the tensor's principal value of largest size. A coupling is the size of eQVzz/h, for the isotope's tabulated quadrupole moment Q (Stone, IAEA, INDC(NDS)-0833, 2021). A site's number counts its element's sites in the structure's order.", "Spin–orbit coupling is left out, which can move the gradients at and beside Sn, Sb and Te. In our tests it moved some heavy elements' by next to nothing, and Bi's in Bi₂Se₃ by over half.", "The remaining notes are on the crystal's structure and ground state.", "The ground state's band edges weren't searched for again with spin–orbit coupling, so its gap with that may be too wide. The ground state's two gaps alone don't show whether spin–orbit coupling has inverted the bands.", "Without spin–orbit coupling, a narrow gap in r²SCAN+rVV10 of a compound of Sb, Te, Hg or Tl can be too wide as well as too narrow.", "With spin–orbit coupling a gap in r²SCAN+rVV10 is usually too narrow, unless the bands are inverted, so it needn't be nearer the real one than the gap without."], "caution": "Some of these results are doubtful; see the notes after them.", "structure": {"cell": {"a": 11.469, "b": 4.255, "c": 17.214, "beta": 103.36}, "sites": [["Sn", "2e", 0.1396, 0.25, 0.2842], ["Sb", "2e", 0.4169, 0.25, 0.8856], ["Sb", "2e", 0.5302, 0.25, 0.6116], ["Sb", "2e", 0.848, 0.25, 0.0289], ["Sb", "2e", 0.8424, 0.25, 0.4716], ["Te", "2e", -0.0066, 0.25, 0.8899], ["Te", "2e", 0.0507, 0.25, 0.6159], ["Te", "2e", 0.2891, 0.25, 0.448], ["Te", "2e", 0.3647, 0.25, 0.0377], ["Te", "2e", 0.6024, 0.25, 0.3299], ["Te", "2e", 0.7017, 0.25, 0.7605], ["Te", "2e", 0.7605, 0.25, 0.1759]], "relaxed_in": "r²SCAN+rVV10", "starting_structure": "a guess, made by putting other elements into another crystal's structure, and relaxing or resizing it with learned potentials"}, "values": {"sites": {"Sn": {"Vzz_1e21_V_per_m2": -8.22, "asymmetry": 0.01}, "Sb1": {"Vzz_1e21_V_per_m2": -11.8, "asymmetry": 0.23, "Vzz_axis": "at 31° to its shortest bond (to Te)", "isotope": "121Sb", "quadrupole_coupling_size_MHz": 155, "highest_NQR_line_MHz": 46.2}, "Sb2": {"Vzz_1e21_V_per_m2": -10.1, "asymmetry": 0.2, "Vzz_axis": "at 29° to its shortest bond (to Te)", "isotope": "121Sb", "quadrupole_coupling_size_MHz": 132, "highest_NQR_line_MHz": 39.3}, "Sb3": {"Vzz_1e21_V_per_m2": -4.97, "asymmetry": 0.13, "Vzz_axis": "along c", "isotope": "121Sb", "quadrupole_coupling_size_MHz": 65.2, "highest_NQR_line_MHz": 19.5}, "Sb4": {"Vzz_1e21_V_per_m2": -2.27, "asymmetry": 0.4, "Vzz_axis": "along b", "isotope": "121Sb", "quadrupole_coupling_size_MHz": 29.8, "highest_NQR_line_MHz": 8.67}, "Te1": {"Vzz_1e21_V_per_m2": -26.5, "asymmetry": 0.17}, "Te2": {"Vzz_1e21_V_per_m2": -5.39, "asymmetry": 0.89}, "Te3": {"Vzz_1e21_V_per_m2": 9.11, "asymmetry": 0.32}, "Te4": {"Vzz_1e21_V_per_m2": 30.1, "asymmetry": 0.71}, "Te5": {"Vzz_1e21_V_per_m2": -29.7, "asymmetry": 0.14}, "Te6": {"Vzz_1e21_V_per_m2": 25.9, "asymmetry": 0.15}, "Te7": {"Vzz_1e21_V_per_m2": -11.5, "asymmetry": 0.59}}}, "ground_state": {"method": "r²SCAN+rVV10", "program": "dft", "energy_above_hull_meV_per_atom": 35, "magnetic_order": "none"}, "notes_on_the_results": {"notes": ["By Löwdin's projections, Sb1's p orbital along the axis of Vzz holds 0.99 electrons, and the two across it 0.90 each on average; Sb2's p orbital along the axis of Vzz holds 0.99 electrons, and the two across it 0.91 each on average; Sb3's p orbital along the axis of Vzz holds 0.94 electrons, and the two across it 0.91 each on average. These counts move charge from anions to cations, so they compare only between sites with like neighbours, and to about 0.03 electron. In our tests an imbalance of under 0.2 electron followed the gradient poorly.", "Where the asymmetry is near 1, Vzz's sign and axis say little.", "The remaining notes are on the crystal's structure and ground state.", "Another structure of this formula, one built by analogy with a form of GeSb₄Te₇, in space group P-3m1, lies 35 meV per atom below the crystal."]}, "run_times": {"this_property": ["r²SCAN+rVV10 single point with electric field gradients (24 atoms, 60 k-points): 25 s on 16 vCPUs (Intel Xeon).", "r²SCAN+rVV10 single point (24 atoms, 60 k-points): 48 s on 16 vCPUs (Intel Xeon).", "Together these used 19 vCPU-minutes."]}}